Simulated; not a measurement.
{"formula": "Nb5Si3", "space_group": "I4/mcm", "property": "core-level shift in X-ray photoemission", "of": {"line": "Si 2p", "reference": "silicon, in space group 227"}, "method": {"name": "r²SCAN without spin–orbit coupling, with a core electron lifted to the Fermi level on one atom in a supercell of 64 atoms, and the valence electrons relaxed (ΔSCF). Our own script subtracts the reference crystal's result", "program": "VASP 6.6.1, with our DFT code and pydefect 0.10.1 for a charged supercell's images", "known_error": "In our tests on 43 lines of metals it missed the measured shifts by 0.3 eV on average, and Pd's and Pt's in intermetallics were about 0.6 too high."}, "notes": ["The reference is counted from its valence band's top, so the shift is higher than it would be from its Fermi level, by up to its gap. The reference's hole is corrected for its periodic images, and that is subtracted with it.", "The sites of Si are numbered as the structure lists them, and a value without a site is the mean over its atoms.", "A positive shift is a higher binding energy than the reference's. The initial-state part is from the level's depth in the ground state, and the screening part is positive where the hole is screened less well than in the reference. Satellites, vibrations and surfaces are left out.", "The level's depth is from the crystal's own cell, and the screening part from two runs of the supercell with the same settings, with the hole and without. There the hole's atom is a species of its own, and the others may have softer PAW files.", "The reference was calculated at its measured structure."], "caution": "The crystal's structure or ground state is in some doubt; see the notes after the results.", "values": {"binding_energy_from_the_fermi_level_eV": 98.7, "binding_energy_shift_eV": -0.09, "initial_state_part_eV": 0.08, "screening_part_eV": -0.17, "binding_energy_from_the_fermi_level_by_site_eV": {"Si1": 98.8, "Si2": 98.65}, "binding_energy_shift_by_site_eV": {"Si1": 0.01, "Si2": -0.14}, "initial_state_part_by_site_eV": {"Si1": 0.21, "Si2": 0.02}, "screening_part_by_site_eV": {"Si1": -0.2, "Si2": -0.16}, "counted_from": "the Fermi level", "reference_counted_from": "the valence band's top"}, "structure": {"cell": {"a": 6.586, "c": 11.882}, "sites": [["Nb", "4c", 0, 0, 0], ["Nb", "16l", 0.1665, 0.6665, 0.1487], ["Si", "4a", 0, 0, 0.25], ["Si", "8h", 0.3713, 0.8713, 0]], "relaxed_in": "r²SCAN", "starting_structure": "a measured one from the Crystallography Open Database"}, "ground_state": {"method": "r²SCAN", "program": "our DFT code", "energy_above_hull_meV_per_atom": 0, "magnetic_order": "none"}, "notes_on_the_results": {"notes": ["The remaining notes are on the crystal's structure and ground state.", "Learned potentials relaxed some other structures of this formula and put them higher, and DFT didn't calculate them, so one may still be lower."]}, "run_times": {"this_property": ["Our DFT code, r²SCAN DFPT permittivity and Born charges with their ground state (2 atoms, 9×9×9 k-mesh, 9×9×9 k-mesh for the density and further k-points of its own for the field's response): 3 s on 4 vCPUs (AMD EPYC).", "pydefect, image-charge correction: 2 s on 4 vCPUs (AMD EPYC).", "Its runs, timed or not, include those on its reference."]}}